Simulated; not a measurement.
{"formula": "Ca2LaGeS4Cl3", "space_group": "Cmc2_1", "property": "relaxed structure and formation energy", "method": {"name": "r²SCAN", "program": "dft", "known_error": "On compounds other than oxides and halides in our tests, it missed measured formation enthalpies by 0.06 eV per atom and volumes by 1.6% on average. Its competing phases and elements may have used any of our builds. Put on one zero, their energies agreed within 0.13 meV per atom in nine of ten, but about one magnetic run in fifty ended in another state."}, "notes": ["The hull is built from a list of measured and predicted phases of these elements, in the same method. Most of those were relaxed by a learned potential and then loosely by DFT, which in a few left the potential's cell as it was.", "A label such as S1 counts that element's sites, in the structure's order.", "Our list of phases has no other structure of this formula, so none was compared.", "The relaxed crystal is itself among the listed phases, one from the Materials Project.", "The gap in r²SCAN is typically 20 to 30% too narrow, by our tests."], "structure": {"cell": {"a": 9.405, "b": 17.406, "c": 6.357}, "sites": [["Ca", "8b", 0.2137, 0.0811, 0], ["La", "4a", 0, 0.3074, 0.0074], ["Ge", "4a", 0, 0.1578, 0.5753], ["S", "4a", 0, 0.0396, 0.7027], ["S", "4a", 0, 0.1629, 0.2254], ["S", "8b", 0.1857, 0.216, 0.7228], ["Cl", "4a", 0, 0.3761, 0.4184], ["Cl", "8b", 0.1792, 0.437, 0.8977]], "relaxed_in": "r²SCAN", "before_relaxation": {"source": "a calculated one from the Materials Project", "space_group": "Cmc2_1", "cell": {"a": 9.636, "b": 17.195, "c": 6.396}, "sites": [["Ca", "8b", 0.2159, 0.0903, 0], ["La", "4a", 0, 0.312, 0.0001], ["Ge", "4a", 0, 0.1639, 0.5752], ["S", "4a", 0, 0.0457, 0.7165], ["S", "4a", 0, 0.1661, 0.222], ["S", "8b", 0.1846, 0.225, 0.7155], ["Cl", "4a", 0, 0.3782, 0.4079], ["Cl", "8b", 0.1838, 0.4388, 0.8985]]}}, "values": {"formation_energy_eV_per_atom": -2.059, "energy_above_hull_meV_per_atom": 0, "cohesive_energy_eV_per_atom": 4.58, "band_gap_eV": 2.86, "gap_is_direct": false, "least_direct_gap_eV": 3.04, "density_g_per_cm3": 3.36, "volume_Å3_per_atom": 23.65, "magnetic_order": "none", "dimensions_of_bonding": 3, "is_polar": true, "nearest_neighbours_Å": {"Ge–S": 2.21, "Ca–Cl": 2.74, "La–S": 2.87}, "neighbours": {"Ca": "3 Cl (1 at 2.74, 1 at 2.78 and 1 at 2.84 Å) and 4 S (2 at 2.85, 1 at 2.95 and 1 at 3.18 Å)", "La": "5 S (1 at 2.87, 2 at 2.98 and 2 at 3.28 Å) and 3 Cl (1 at 2.87 and 2 at 2.90 Å)", "Ge": "4 S (1 at 2.21 and 3 at 2.23 Å) [GeS₄ tetrahedron, angles 103 to 114°]", "S1": "1 Ge at 2.21 Å and 4 Ca (2 at 2.85 and 2 at 3.18 Å)", "S2": "1 Ge at 2.23 Å, 2 Ca at 2.85 Å and 1 La at 2.87 Å", "S3": "1 Ge at 2.23 Å, 1 Ca at 2.95 Å and 2 La at 2.98 and 3.28 Å", "Cl1": "2 Ca at 2.84 Å and 1 La at 2.87 Å", "Cl2": "2 Ca at 2.74 and 2.78 Å and 1 La at 2.90 Å"}, "shortest_distances_of_other_pairs_Å": {"Ca–Ge": 3.62, "La–Ge": 3.78}, "lowest_mixture_of_other_formulas": [{"formula": "La3Ge2S8Cl", "space_group": "C2/c", "share_of_atoms": 0.424, "formation_energy_eV_per_atom": -1.678, "structure_is_by_analogy": true}, {"formula": "CaCl2", "space_group": "Pbcn", "share_of_atoms": 0.364, "formation_energy_eV_per_atom": -2.74, "structure_is_from": "the Materials Project"}, {"formula": "Ca2GeS4", "space_group": "Pnma", "share_of_atoms": 0.212, "formation_energy_eV_per_atom": -1.609, "structure_is_from": "the Materials Project"}], "energy_above_that_mixture_meV_per_atom": -9}, "measured": ["Measured on Ca2LaGeS4Cl3 (hexagonal, P63mc): density 3.363 g/cm³ (calculated from X-ray cell)."], "notes_on_the_results": {"notes": ["DFT reaches this structure both by itself and after a learned potential has taken the relaxation's first steps. No distortion of lower symmetry was looked for, except any that an order of spins or orbitals brings, so the crystal may be unstable against one.", "Through its 4 S and 3 Cl, Ca shares a face with 1 Ca, edges with 2 Ca, 2 La and 1 Ge, and corners with 3 Ca, 2 La and 2 Ge. Through its 5 S and 3 Cl, La shares edges with 4 Ca and 1 Ge, and corners with 4 Ca, 4 La and 3 Ge. Through its 4 S, Ge shares edges with 2 Ca and 1 La, and corners with 4 Ca and 3 La.", "The formation energy is relative to fcc Ca, double hcp La, diamond Ge, orthorhombic S₈ and Cl₂ molecules.", "No moments survive from a start with parallel spins.", "The band gap is indirect, from a point near k = (0.5, 0, 0) to a point near k = (0, 0, 0.32). The least direct gap lies at a point near k = (0, 0, 0.27). Here k is in the reciprocal axes of the conventional cell."]}, "run_times": {"relaxation_and_ground_state": ["The learned potential PET-MAD, first guess at the structure, which DFT may not use (22 atoms): 16 s on 4 vCPUs (AMD EPYC).", "r²SCAN single point (22 atoms, 24 k-points, spin-polarised): 3 s on one H100 GPU.", "r²SCAN single point, 2 runs (22 atoms): 25 s (80 k-points) and 46 s (24 k-points, spin-polarised) on 4 vCPUs (Intel Xeon 6975P-C).", "r²SCAN relaxation, 2 runs (22 atoms): 25 s (12 k-points, 6 steps) and 34 s (24 k-points, 5 steps) on 4 vCPUs (Intel Xeon).", "r²SCAN single point with band energies, 2 runs (22 atoms, 24 k-points): 90 s (bands at 27 k-points) and 2.2 min (bands at 48 k-points) on 4 vCPUs (Intel Xeon).", "r²SCAN single point with band energies (22 atoms, 24 k-points, bands at 24 k-points): 3 s on one H100 GPU.", "Together these used 25 vCPU-minutes and 6 s of an H100."]}}